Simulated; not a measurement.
{"formula": "SrMgF4", "space_group": "Cmc2_1", "property": "point defect", "of": {"defect": "interstitial F"}, "method": {"name": "r²SCAN supercell at one k-point, searched from several starting structures in PBEsol, relaxed in VASP, given its energies by single points in our DFT code, corrected for its size, and set against HSE06's band edges", "program": "VASP 6.6.1 for the supercells' structures, with our DFT code for their energies, our DFT code for the band edges and the permittivity, and pydefect 0.10.1 for the correction", "known_error": "This sort of defect wasn't checked systematically, but donors' levels deeper than 0.1 eV were 0.4 eV from measured ones on average, and anion vacancies' 0.6 eV; formation energies were 0.5 eV off for Schottky and Frenkel pairs, nearly all in halides, and a like calculation of neutral oxygen vacancies was 0.8 eV off. All those tests but the oxygen vacancies' had VASP's energies for the supercells, and not our DFT code's. The cells weren't relaxed again in our DFT code, which would usually change the energies only slightly. A capture's relaxation and emission peak are more sensitive to that."}, "notes": ["Charges from +1 to −1 were calculated, in a supercell of 72 atoms whose images lie 10.9 Å apart. There, at one mean-value k-point, away from Γ, VASP relaxed nine defect structures with PBEsol, and then, with r²SCAN, the best at each charge that the defect held. A relaxation stops, often at its first step in the second functional, once it is predicted to gain under 4 meV more in the first or 8 meV in the second, and that gain is counted. One that runs out of steps may have up to 50 meV left. The size correction (after Kumagai and Oba) uses a static permittivity of 6.8 to 16.4 by axis.", "The remaining notes are on the crystal's structure and ground state.", "The gap of a halide in r²SCAN is typically 25 to 35% too narrow, by our tests."], "caution": "Some of these results are doubtful; see the notes after them.", "structure": {"cell": {"a": 3.942, "b": 14.403, "c": 5.61}, "sites": [["Sr", "4a", 0, 0.1578, 0], ["Mg", "4a", 0, 0.4156, 0.0532], ["F", "4a", 0, 0.0844, 0.5743], ["F", "4a", 0, 0.2984, 0.2457], ["F", "4a", 0, 0.3384, 0.7684], ["F", "4a", 0, 0.4659, 0.3888]], "relaxed_in": "r²SCAN", "starting_structure": "a measured one from the Crystallography Open Database"}, "values": {"host_band_gap_eV": 9.12, "stable_charges": [1, 0, -1], "transition_levels": [{"charges": "+1/0", "above_valence_band_eV": 1.21, "below_conduction_band_eV": 7.91}, {"charges": "0/-1", "above_valence_band_eV": 2.44, "below_conduction_band_eV": 6.68}], "formation_energy_with_fermi_level_at_valence_band_top_eV": {"+1": 0.53, "0": 1.74, "-1": 4.18}, "formation_energy_with_fermi_level_in_mid_gap_eV": -0.38, "growth_for_these_energies": {"favours_the_defect": "most", "chemical_potentials_from_elements_at_0_K_eV": {"F": -1.09}, "in_equilibrium_with": ["the phases into which the crystal would decompose, in its place", "F₂ gas at 1000 K and 1 bar"]}, "opposite_growth": {"chemical_potentials_from_elements_at_0_K_eV": {"F": -5.75}, "in_equilibrium_with": ["the phases into which the crystal would decompose, in its place", "elemental Mg", "solid MgF₂ from the Materials Project"], "adds_to_formation_energy_eV": 4.66}, "unpaired_electrons": {"+1": 0, "0": 1, "-1": 0}, "capture_of_a_carrier": {"charge_before": 0, "captures": "electron", "zero_phonon_line_eV": 6.68, "relaxation_energy_eV": 2.58, "mean_phonon_energy_meV": 55, "huang_rhys_factor": 46.7, "classical_barrier_to_nonradiative_capture_eV": 1.63, "emission_peak_if_radiative_eV": 4.1, "emission_width_at_300_K_eV": 1.0}}, "ground_state": {"method": "r²SCAN", "program": "our DFT code", "energy_above_hull_meV_per_atom": 18, "magnetic_order": "none"}, "notes_on_the_results": {"notes": ["Aligned by the mean electrostatic potential, HSE06's valence-band top lies 1.08 eV below r²SCAN's, and its conduction-band bottom 0.30 eV above r²SCAN's, whose gap is 7.75 eV with the supercell's settings. Unless it is said below, a deep level stays put while those edges move, so its depth changes by that edge's shift.", "The formation energies and levels are from single points in our DFT code with r²SCAN, at the same k-point, on the structures that VASP relaxed: the perfect cell's and the defect's at charges of +1, 0 and −1. The elements' energies are our DFT code's too, as the chemical potentials are. The structures, the spins, the orbitals that decide which states count and the relaxation that follows a capture are VASP's. So are r²SCAN's own gap and band edges above, and the energy by which the perfect crystal traps a carrier, which therefore compares only roughly with the energies here.", "At a charge of −1, it has 2 Mg at 2.07 to 2.37 Å, 3 F at 2.35 to 2.49 Å and 2 Sr at 2.38 to 2.93 Å. At a charge of 0, with one unpaired electron and 88% of the atoms' spin on two F, it has 2 F at 1.96 to 2.29 Å. At a charge of +1, it has 2 F at 1.64 to 1.85 Å.", "These energies put the crystal 18 meV per atom above its competing phases of other formulas, which is within the functional's error, so it is taken as level with them, which narrows the chemical potentials' range or fixes them. From its element at 0 K, whatever else that would form, it costs 1.09 eV less.", "At a charge of 0 the defect can capture an electron from the conduction-band bottom, which frees 6.68 eV. The atoms then move, by 6.2 amu^½ Å in mass-weighted distance, and give 2.58 eV to phonons, so the emission peaks at 4.10 eV. Of that relaxation, 0.75 eV is the correction for the cell's size, mostly for the ions' polarisation beyond it. The motion and its forces are only those within the cell. By the forces that set off that motion, the phonons' mean energy is 55 meV, and so the Huang–Rhys factor is 47. That makes the band 0.89 eV wide at half its height in the cold, and 1.00 eV at 300 K. The two states' parabolas cross 1.6 eV up, which is the classical barrier to capture without light. Any error in HSE06's gap passes into these energies. Stiff modes rule the phonons' mean energy, so the Huang–Rhys factor is a lower bound. In our tests in GaN, this method's emission peaks were 0.15 to 0.9 eV too low.", "F₂ is taken as no richer than at 1000 K and 1 bar, and all else is at 0 K. With the Fermi level less than 4.94 eV below the conduction-band bottom its energy is below zero, so it would form until it had pushed the Fermi level back.", "By this method, the last hole at a charge of +1 is bound hardly more deeply, if at all, than one that traps itself in the perfect crystal, which gains 2.20 eV with its self-interaction avoided. So it may belong or pass to the host, and that charge may not be stable. Each charge's spin was chosen at a k-point that splits degenerate levels, and in PBEsol unless another came close there, so a higher one may be the true one. Only its likeliest places were calculated, so a lower one may have been missed. Only the nearest neighbours are listed, so longer bonds may be left out. HSE06 often makes so wide a gap too narrow, by a few tenths of an eV or, in the widest, by over 2 eV, so levels may lie further from one edge or both than is given, and one just inside the true gap may be missed. The edges' error also passes into the formation energies of charged states, and of those with a shallow or localised carrier.", "Another form of this crystal is 2 meV per atom lower, so this one may be unstable to a distortion that this supercell can't hold."]}, "run_times": {"this_property": ["Our DFT code, r²SCAN single point, 5 runs: from 10 s (12 atoms, 60 k-points) to 62 s (73 atoms, 1 k-point, spin-polarised) on 4 vCPUs, summing to 3.0 min.", "Our DFT code, HSE06 single point with band energies (12 atoms, 36 k-points, bands at 3 k-points): 34 s on 16 vCPUs (AMD EPYC).", "Our DFT code, r²SCAN single point with band energies (12 atoms, 144 k-points, bands at 4 k-points): 12 s on 4 vCPUs (AMD EPYC).", "Our DFT code, r²SCAN DFPT Γ-point phonons, permittivity and Born charges with their ground state (12 atoms, 60 k-points, further k-points of its own for the field's response): 22 s on 16 vCPUs (AMD EPYC).", "pydefect, finite-size charge corrections, 12 runs: 2 s each on 4 vCPUs, summing to 24 s.", "Its runs, timed or not, include those on the perfect crystal, and any on an element, but not those behind its hull of competing phases."]}}